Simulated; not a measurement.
{"formula": "GaAlAs2", "space_group": "R3m", "property": "doping limits", "method": {"name": "r²SCAN supercells of the charged native defects, at one k-point, corrected for their size, and set against HSE06's band edges", "program": "VASP 6.6.1, with our DFT code for the band edges and the permittivity, and pydefect 0.10.1 for the correction", "known_error": "Where two crystals' limits differed by 0.75 eV or more, the one with the lower value had reached the higher measured carrier density in 26 of 26 p-type pairs, mostly against three oxides, and 36 of 47 n-type ones, and in wide gaps the limits can be too hopeful by 0.7 eV or more."}, "notes": ["The limits are from vacancies of Ga, Al and As; interstitial Ga, Al and As; the antisites As on Ga, As on Al, Ga on As, Ga on Al and Al on As. Net charges are in brackets, with any spin. With its electrons paired, each is taken at its usual charges, or, if it has none, at growing charges of both signs, up to one that is too great for it, and beyond 4 only as far as its ions' full charges lead. Unpaired electrons are tried where one of those states has a level for them. A listed state needn't be the defect's stable one anywhere in the gap, and at a high charge may include carriers that the host traps beside it. The supercell has 48 atoms, and its images lie 10.6 Å apart. There, at one mean-value k-point, away from Γ, VASP relaxed 57 defect structures with PBEsol, and then, with r²SCAN, each defect's best at each charge that it held. A relaxation stops, often at its first step in the second functional, once it is predicted to gain under 4 meV more in the first or 8 meV in the second, and that gain is counted. One that runs out of steps may have up to 50 meV left. The size correction (after Kumagai and Oba) uses a static permittivity of 11.7 to 11.8 by axis.", "A limit is the Fermi level at which the first of these native defects costs nothing, and says nothing of whether a dopant dissolves or is shallow.", "The remaining notes are on the crystal's structure and ground state.", "The gap in r²SCAN is typically 20 to 30% too narrow, by our tests."], "structure": {"cell": {"a": 4.012, "c": 19.652}, "sites": [["Ga", "3a", 0, 0, 0], ["Al", "3a", 0, 0, 0.4995], ["As", "3a", 0, 0, 0.125], ["As", "3a", 0, 0, 0.6247]], "relaxed_in": "r²SCAN", "starting_structure": "a calculated one from the Materials Project"}, "values": {"host_band_gap_eV": 1.72, "p_type_limit_above_valence_band_eV": -0.52, "n_type_limit_below_conduction_band_eV": -0.33, "growth_for_these_limits": "the best for each doping"}, "ground_state": {"method": "r²SCAN", "program": "our DFT code", "energy_above_hull_meV_per_atom": 3, "magnetic_order": "none"}, "notes_on_the_results": {"notes": ["Aligned by the mean electrostatic potential, HSE06's valence-band top lies 0.20 eV below r²SCAN's, and its conduction-band bottom 0.19 eV above r²SCAN's, whose gap is 1.32 eV with the supercell's settings. The chemical potentials are bounded by the crystal's competing phases, calculated in our DFT code with r²SCAN at 0 K. Any lower form of its own formula is ignored. These energies put the crystal 3 meV per atom above its competing phases of other formulas, which is within the functional's error, so it is taken as level with them, which narrows the chemical potentials' range or fixes them.", "p-type limit: −0.52 eV, counted from the valence-band top into the gap, and so inside the band. Only with the Fermi level there would As on Al (2+), interstitial Al (3+) and As on Ga (2+) cost nothing. This is with chemical potentials, counted from the elements at 0 K, of −0.50 eV for Ga, −0.84 eV for Al and −0.41 eV for As, in equilibrium with solid AlAs from the Materials Project and solid GaAs from the Materials Project.", "In that growth, with the Fermi level at the valence-band top, the formation energies, in the order in which the donors would pin it, are 1.04 eV for As on Al (2+), 1.56 eV for interstitial Al (3+), 1.05 eV for As on Ga (2+), 1.95 eV for interstitial Ga (3+), 2.40 eV for the As vacancy (3+), 2.27 eV for interstitial Al (2+, spin 1/2), 3.50 eV for interstitial As (3+), 2.66 eV for the As vacancy (2+, spin 1/2), 1.57 eV for As on Ga (+, spin 1/2), 1.58 eV for As on Al (+, spin 1/2), 3.67 eV for interstitial As (2+, spin 1/2), 2.17 eV for interstitial Ga (+), 2.74 eV for the As vacancy (+) and 3.67 eV for interstitial As (+). As on Al (2+) has 4 As at 2.49 Å, where Al had 4 As at 2.45 Å.", "n-type limit: −0.33 eV, counted from the conduction-band bottom into the gap, and so inside the band. Only with the Fermi level there would the Ga vacancy (3−) and Ga on As (2−) cost nothing. This is with chemical potentials, counted from the elements at 0 K, of −0.28 eV for Ga, −0.63 eV for Al and −0.63 eV for As, in equilibrium with solid AlAs from the Materials Project and solid GaAs from the Materials Project.", "In that growth, with the Fermi level at the conduction-band bottom, the formation energies, in the order in which the acceptors would pin it, are 0.99 eV for the Ga vacancy (3−), 0.66 eV for Ga on As (2−), 1.01 eV for the Al vacancy (3−), 2.00 eV for the As vacancy (3−), 2.99 eV for the As vacancy (4−, spin 1/2), 1.65 eV for Al on As (2−), 1.72 eV for the Ga vacancy (2−, spin 1/2), 1.78 eV for the Al vacancy (2−, spin 1/2), 2.14 eV for the As vacancy (2−, spin 1/2), 1.19 eV for Ga on As (−, spin 1/2), 6.04 eV for interstitial As (3−), 2.10 eV for Al on As (−, spin 1/2), 2.36 eV for the As vacancy (−), 5.49 eV for interstitial As (2−, spin 1/2) and 3.43 eV for interstitial As (−). Where a defect costs more at a greater charge, by these energies it never takes that charge with the Fermi level in the gap. Around the Ga vacancy (3−), its 4 nearest As (at first 2.46 Å away) move about 0.25 Å inwards.", "Interstitial Ga (2+) is left out, since it doesn't hold that charge here, and takes electrons from the valence band or from distant atoms. Ga on Al (2−) and Ga on Al (−) are left out, since each doesn't hold that charge here, and gives electrons to the conduction band or to distant atoms. Whether a defect holds a charge was tested only in PBEsol or r²SCAN, so a state that is left out might be held with the Fermi level between r²SCAN's band edge and HSE06's. Both limits lie beyond r²SCAN's own band edges, so such a state could pin the Fermi level sooner. A hole or an electron in a wide orbital that is made of a band's own states is taken to move with that band's edge from r²SCAN to HSE06. The formation energies above include that change, which is 0.20 eV for the Ga vacancy (2−, spin 1/2) and 0.20 eV for the Al vacancy (2−, spin 1/2)."]}, "run_times": {"this_property": ["Our DFT code, r²SCAN single point (4 atoms, 108 k-points): 4 s on 4 vCPUs (AMD EPYC).", "Our DFT code, HSE06 single point with band energies (4 atoms, 196 k-points, bands at 1 k-point): 27 s on 16 vCPUs (AMD EPYC).", "Our DFT code, r²SCAN single point with band energies (4 atoms, 196 k-points, bands at 4 k-points): 8 s on 4 vCPUs (AMD EPYC).", "Our DFT code, r²SCAN DFPT Γ-point phonons, permittivity and Born charges with their ground state (4 atoms, 256 k-points, 864-point k-mesh for the density and further k-points of its own for the field's response): 47 s on 4 vCPUs (AMD EPYC 9R45).", "pydefect, finite-size charge corrections, 86 runs: 2 to 3 s each on 4 vCPUs, summing to 3.2 min.", "Its runs, timed or not, include those on the perfect crystal, and any on an element, but not those behind its hull of competing phases."]}}